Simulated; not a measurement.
{"formula": "W3CrP8", "space_group": "Cm", "property": "Bader charges", "method": {"name": "r²SCAN, with Bader's analysis of the density", "program": "our DFT code", "known_error": "In our tests on over 100 crystals, our DFT code's and VASP's mean charges of an element differed by 0.01 e in the median, and by about 0.3 e at most, in perchlorates, where our DFT code's match a calculation with all the electrons."}, "notes": ["Sites are numbered by element in the order of the structure's list, and are given only where an element's atoms differ by 0.05 e or more.", "A Bader charge is not an oxidation state: in a salt it's usually smaller, and in an alloy it also counts how the atoms share the space.", "Our own script averages the atoms' charges, and gives any maximum of the density on a bond between two like atoms of a non-metal or metalloid to those atoms.", "Electrons between the atoms, as in an electride, count as an atom's unless the density has a maximum there.", "The values leave out spin–orbit coupling.", "The remaining notes are on the crystal's structure and ground state.", "r²SCAN puts the magnetic metals Cr, Fe and Co too low in energy beside many of their compounds, so one that has been made can seem unstable, most of all where that element is among its competing phases.", "r²SCAN can give a metal moments that are too large, or that the real one lacks, and can choose the wrong order."], "structure": {"cell": {"a": 8.449, "b": 3.195, "c": 12.877, "beta": 95.36}, "sites": [["W", "2a", 0, 0, 0], ["W", "2a", 0.1071, 0, 0.7889], ["W", "2a", 0.4953, 0, 0.4899], ["Cr", "2a", 0.612, 0, 0.2897], ["P", "2a", 0.1781, 0, 0.1642], ["P", "2a", 0.1998, 0, 0.4347], ["P", "2a", 0.4033, 0, 0.8443], ["P", "2a", 0.4328, 0, 0.1366], ["P", "2a", 0.6756, 0, 0.6536], ["P", "2a", 0.704, 0, 0.9467], ["P", "2a", 0.9067, 0, 0.3428], ["P", "2a", 0.9266, 0, 0.6275]], "relaxed_in": "r²SCAN", "starting_structure": "a calculated one from the Materials Project"}, "values": {"mean_charges_e": {"W": 1.05, "Cr": 0.98, "P": -0.52}, "charges_of_unlike_sites_e": {"P1": -0.38, "P2": -0.64, "P3": -0.64, "P4": -0.41, "P5": -0.41, "P6": -0.63, "P7": -0.63, "P8": -0.4}, "mean_basin_volumes_Å3": {"W": 13.1, "Cr": 9.1, "P": 15.6}}, "ground_state": {"method": "r²SCAN", "program": "our DFT code", "energy_above_hull_meV_per_atom": 52, "magnetic_order": "antiferromagnetic"}, "run_times": {"this_property": ["Our DFT code, r²SCAN single point with Bader charges (24 atoms, 288 k-points, spin-polarised): 95 s on 16 vCPUs (AMD EPYC)."]}}